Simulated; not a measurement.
{"formula": "SrCaFeNbO6", "space_group": "F-43m", "property": "magnetic ground state among collinear orders", "method": {"name": "r²SCAN+U (U = 2.5 eV on Fe)", "program": "dft", "known_error": "On oxides and halides with a U in our tests, it told rightly whether a magnet has a net moment or is an antiferromagnet in 158 of 184, missed measured ordered moments by 0.3 μB on average, and gave an order to 10 of 11 that really have none. Its competing phases and elements may have used one too. Put on one zero, their energies agreed within 0.13 meV per atom in nine of ten, but about one magnetic run in fifty ended in another state."}, "notes": ["The moments are spins alone, and a site's is that within a sphere whose radius is about 0.4 of its atom's shortest bond.", "In our tests on oxides, the gap in r²SCAN with a U missed measured ones by 0.5 eV on average, and was about as often too wide as too narrow."], "caution": "Some of these results are doubtful; see the notes after them.", "values": {"magnetic_order": "antiferromagnetic", "kind_of_order_is_decided_in_this_method": true, "net_moment_μB_per_formula_unit": 0.0, "site_moments_μB": {"Fe": [4.0, -4.0], "O": [0.08, -0.08]}, "list_of_orders": [{"order": "the ground state's order (spins opposed in half of the Fe–Fe pairs at 5.59 Å)", "energy_meV_per_magnetic_atom": -29}, {"order": "spins opposed in 2/3 of the Fe–Fe pairs at 5.59 Å", "energy_meV_per_magnetic_atom": -8.6}, {"order": "parallel spins", "energy_meV_per_magnetic_atom": 0}, {"order": "no moments", "energy_meV_per_magnetic_atom": 2377}]}, "structure": {"cell": {"a": 7.909}, "sites": [["Sr", "4a", 0, 0, 0], ["Ca", "4b", 0.5, 0.5, 0.5], ["Fe", "4c", 0.25, 0.25, 0.25], ["Nb", "4d", 0.75, 0.75, 0.75], ["O", "24g", 0.5013, 0.25, 0.25]], "relaxed_in": "r²SCAN+U (U = 2.5 eV on Fe)", "starting_structure": "a calculated one from the Materials Project"}, "ground_state": {"method": "r²SCAN+U", "program": "dft", "energy_above_hull_meV_per_atom": 59}, "notes_on_the_results": {"notes": ["By their coarse meshes of k-points, the list's energies can be several meV off.", "Spins are opposed in half of the Fe–Fe pairs at 5.59 Å and in all at 7.91 Å. The spins form alternating (111) layers, 4.6 Å apart.", "This is the lowest state found from four collinear starts. The list's distances and energies, per Fe, are from rougher runs with fewer k-points, on the structure relaxed from parallel spins. With the full k-points, and relaxed only where that promised a gain, this state lies 29 meV per Fe below parallel spins. Relaxing this order promised next to no gain, so its structure is the one to which the parallel start relaxed. In the list, the state at +2377 is a metal."]}}